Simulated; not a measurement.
{"title": "Si₂H₆(g) → Si₂H₅* + H*, at the two atoms of one dimer (bare Si and bare C) on Si(001)-2×1", "sort": "dissociative adsorption", "process": "epitaxy on Si from the vapour, or its doping, pretreatment or contamination", "equation": "Si₂H₆(g) → Si₂H₅* + H*", "surface": "Si(001)-2×1: rows of dimers, eight to a cell. It is clean. The site is the two atoms of one dimer (Si and C), which are bare. In the equation, * marks a group on the surface.", "molecules": ["disilane"], "series": [{"series": "dissociative adsorption, as the site's atoms change (reaction: Si₂H₆(g) → Si₂H₅* + H*; crystal: Si; face: (001)-2×1; cover of the other sites: none; site: the two atoms of one dimer)", "what_changes": "the site's atoms", "here": "at the two atoms of one dimer (bare Si and bare C)"}, {"series": "dissociative adsorption, as the reaction changes (crystal: Si; face: (001)-2×1; cover of the other sites: none; at the two atoms of one dimer (bare Si and bare C))", "what_changes": "the reaction", "here": "Si₂H₆(g) → Si₂H₅* + H*"}], "method": {"slab": "The slab has 7 atomic layers, and was built at the bulk's r²SCAN+rVV10 lattice constants. Its lowest two layers are held, as is the underside's ending of H. The top's reconstruction and cover were chosen, and weren't tested against others. For this record DFT relaxed all but the 64 held atoms of the slab's 144 (Si₁₁₁CH₃₂), in a periodic cell of 15.37 by 15.37 Å at 90° (2.36 nm²) that is 27.5 Å high.", "dft": "Plane-wave PAW DFT in our DFT code, with a cutoff of 510 eV (around which the plane waves fade out), the single k-point (0.25, 0.25), Gaussian smearing of 0.02 eV and a dipole correction. Each gas is one molecule in a box, at the same cutoff. Structures were converged on r²SCAN+rVV10's own forces, to 0.03 eV/Å unless a doubt says otherwise, by our optimiser, in which a learned potential only chooses the next point. Each energy is then a single point with a search for lower electronic states, magnetic ones included. The values in HSE06-D3(BJ), rev-vdW-DF2 and RPBE are such single points on r²SCAN+rVV10's structures, and not those methods' own minima or saddles. RPBE has no dispersion term, so can put a state that dispersion binds, as it does a large adsorbed molecule, far too high.", "search": "Paths were searched with the potential PET-MAD (PET-MAD-S 1.6, learned from r²SCAN without spin), with D3(BJ) added. From 2 choices of reacting atoms it relaxed 318 poses with the bonds half made, tried to climb from 41 of them to saddles, and drove the bonds from 30 other starts, and found 23 paths, repeats included. The choices were of these sorts: Si₂H₅ goes to the Si atom and H to the C atom; Si₂H₅ goes to the C atom and H to the Si atom. Some of those tries were on this slab with its other bare atoms of group IV capped by H, since the potential can let them catch the fragments. A saddle from there was only a first guess on the bare slab. 3 of the lowest paths were then tried in DFT. The record gives one that runs downhill from the gas if there is one, and otherwise the lowest, preferring those without side reactions. Each saddle has a negative curvature in DFT, and was followed down on both sides. A lower path, or another reaction altogether, may exist. Any barrier between the gas and the path's start wasn't searched for in DFT.", "zero_point_terms": "They are harmonic, from the vibrations of 14 atoms at and around the reacting bonds, with all the others held. Each is for r²SCAN+rVV10's own states, and needn't suit a method whose value is between others.", "warnings": "The optimiser's points go through the program's interface for dynamics, which can warn of a trajectory's energy whenever the search jumps to an unrelated structure. A real change of electronic state at a given structure shows against its single point, and is then listed as a doubt."}, "known_errors": ["This sort of step missed our check against measurements. Against 3 measured activation energies of hydrides' and HCl's sticking on Si(001) and Ge(001), with zero-point terms added and the lowest of our mechanisms for each, r²SCAN+rVV10 was off by 0.33 eV on average (98% of their mean size), and too low in each. On the same structures the error was 0.26 eV (77%) in HSE06-D3(BJ), 0.21 eV (62%) in rev-vdW-DF2, 0.19 eV (57%) in RPBE. An apparent activation energy of sticking is only a rough measure of the saddle's energy from the gas.", "In 94 random steps of this kind, a second search with two to four times the tries found a path more than 0.1 eV lower, or one with no barrier, in 6, where barriers averaged 1.0 eV. Six slower ones hadn't ended, and neither search can find a mechanism that wasn't among its routes.", "On our structures, mostly of non-metals, VASP's single points repeated 133 of r²SCAN+rVV10's barriers to 0.008 eV on average (1% of their mean size), and 159 reaction energies to 0.012 eV (1%). A finer k-mesh moved such values by under 0.01 eV on average (under 1%), and by 0.17 eV at most.", "Energies are electronic ones, extrapolated to no smearing, with no zero-point, thermal or entropy terms and no spin–orbit coupling. They hold for this slab and coverage, and the slab's size wasn't varied for this case."], "doubts": ["Some of these results are doubtful; see the notes after them."], "reacting_bonds": {"site_and_mechanism": "Si₂H₅ goes to the C atom and H to the Si atom", "bonds_to_form": ["Si146–C12", "H147–Si11"], "bonds_to_break": ["Si146–H147"]}, "outcome": "One saddle was found on the path.", "values": [{"quantity": "barrier", "definition": "The energy of the saddle less that of the path's start.", "eV": {"r²SCAN+rVV10": 0.09, "HSE06-D3(BJ)": 0.05, "rev-vdW-DF2": 0.1, "RPBE": 0.16}, "agreement": "The slab's 3 methods with dispersion span 0.05 eV.", "zero_point_term_to_add_eV": {"r²SCAN+rVV10": -0.01}}, {"quantity": "saddle's energy from the gas", "definition": "The energy of the saddle less that of the reactants apart. It's negative where the saddle lies below the gas's level.", "eV": {"r²SCAN+rVV10": -0.37, "HSE06-D3(BJ)": -0.64, "rev-vdW-DF2": -0.31, "RPBE": 0.38}, "agreement": "The slab's 3 methods with dispersion agree on the sign, and span 0.33 eV, or 89% of r²SCAN+rVV10's value. RPBE, without dispersion, has the opposite sign to r²SCAN+rVV10.", "zero_point_term_to_add_eV": {"r²SCAN+rVV10": 0.02}}, {"quantity": "reverse barrier", "definition": "The energy of the saddle less that of the path's end.", "eV": {"r²SCAN+rVV10": 2.06, "HSE06-D3(BJ)": 2.11, "rev-vdW-DF2": 1.97, "RPBE": 1.78}, "agreement": "The slab's 3 methods with dispersion span 0.14 eV, or 7% of r²SCAN+rVV10's value.", "zero_point_term_to_add_eV": {"r²SCAN+rVV10": -0.04}}, {"quantity": "largest rise", "definition": "Each method's own largest rise from one state to a later one, between the reactants and the products, among the states that it calculated. In r²SCAN+rVV10 it's from the path's start to the saddle.", "eV": {"r²SCAN+rVV10": 0.09, "HSE06-D3(BJ)": 0.05, "rev-vdW-DF2": 0.1, "RPBE": 0.38}, "agreement": "The slab's 3 methods with dispersion span 0.05 eV.", "zero_point_term_to_add_eV": {"r²SCAN+rVV10": -0.01}}, {"quantity": "adsorption energy", "definition": "The energy of the path's start less that of the reactants apart. It's negative where the gas binds, before it reacts. Only places near the reacting sites were searched.", "eV": {"r²SCAN+rVV10": -0.45, "HSE06-D3(BJ)": -0.68, "rev-vdW-DF2": -0.42, "RPBE": 0.21}, "agreement": "The slab's 3 methods with dispersion agree on the sign, and span 0.26 eV, or 58% of r²SCAN+rVV10's value. RPBE, without dispersion, has the opposite sign to r²SCAN+rVV10.", "zero_point_term_to_add_eV": {"r²SCAN+rVV10": 0.02}}, {"quantity": "reaction energy", "definition": "The energy of the path's end less that of the reactants apart. It's negative where the step releases energy. The product is the minimum in which this path ends, and may not be the lowest.", "eV": {"r²SCAN+rVV10": -2.43, "HSE06-D3(BJ)": -2.75, "rev-vdW-DF2": -2.28, "RPBE": -1.41}, "agreement": "The slab's 3 methods with dispersion agree on the sign, and span 0.47 eV, or 19% of r²SCAN+rVV10's value. RPBE, without dispersion, has the same sign as r²SCAN+rVV10.", "zero_point_term_to_add_eV": {"r²SCAN+rVV10": 0.06}}, {"quantity": "reaction energy to the lowest product found", "definition": "The same equation's energy, to the lowest product of a separate search over sites and conformers, which a learned potential proposed and DFT relaxed. No path to that product was calculated. This case's series take this value. Its route or site, before it relaxed: Si₂H₅ goes to the Si atom and H to the C atom. In it Si11 is bonded to C12, Si146, Si27 and Si23; C12 is bonded to H147, Si24, Si11 and Si28; Si146 is bonded to H148, H149, Si145 and Si11; H147 is bonded to C12.", "eV": {"r²SCAN+rVV10": -2.64, "HSE06-D3(BJ)": -2.9, "rev-vdW-DF2": -2.44, "RPBE": -1.76}, "agreement": "The slab's 3 methods with dispersion agree on the sign, and span 0.46 eV, or 17% of r²SCAN+rVV10's value. RPBE, without dispersion, has the same sign as r²SCAN+rVV10."}], "rate_constants": {"about": "log₁₀ of rates in s⁻¹ over one saddle at one site, by harmonic transition-state theory. Each takes its method's energies, and r²SCAN+rVV10's quantum vibrations of the atoms that the zero-point terms cover, with those under 50 cm⁻¹ raised to that. The spread is that of the methods with dispersion. It isn't the whole error, since tunnelling, other paths, anharmonic motion and the other atoms' entropy are left out. None is given where a barrier is too low for the theory, or from a molecule that the method binds by under 3kT. They haven't been checked against measurements, and aren't rates of growth or etching.", "tables": [{"of": "From the gas over the saddle. It's for a free site and an ideal gas at 1 Torr, and holds while adsorbed molecules mostly desorb again. None is given where they would mostly fill the site.", "rates": [{"celsius": 400, "log10_per_second": {"r²SCAN+rVV10": 3.9, "HSE06-D3(BJ)": null, "rev-vdW-DF2": 3.5, "RPBE": -1.7}}, {"celsius": 600, "log10_per_second": {"r²SCAN+rVV10": 3.4, "HSE06-D3(BJ)": null, "rev-vdW-DF2": 3.1, "RPBE": -0.8}}, {"celsius": 800, "log10_per_second": {"r²SCAN+rVV10": 3.2, "HSE06-D3(BJ)": 4.5, "rev-vdW-DF2": 3.0, "RPBE": -0.3}, "spread_in_decades": 1.5}, {"celsius": 1000, "log10_per_second": {"r²SCAN+rVV10": 3.1, "HSE06-D3(BJ)": 4.1, "rev-vdW-DF2": 2.9, "RPBE": 0.1}, "spread_in_decades": 1.2}]}, {"of": "From the path's start over the saddle. The molecule can desorb instead, so this doesn't rank gases by how readily they react.", "rates": [{"celsius": 400, "log10_per_second": {"r²SCAN+rVV10": 11.5, "HSE06-D3(BJ)": 11.8, "rev-vdW-DF2": 11.4, "RPBE": null}, "spread_in_decades": 0.4}, {"celsius": 600, "log10_per_second": {"r²SCAN+rVV10": 11.6, "HSE06-D3(BJ)": 11.9, "rev-vdW-DF2": 11.5, "RPBE": null}, "spread_in_decades": 0.4}, {"celsius": 800, "log10_per_second": {"r²SCAN+rVV10": 11.7, "HSE06-D3(BJ)": 11.9, "rev-vdW-DF2": 11.6, "RPBE": null}, "spread_in_decades": 0.3}, {"celsius": 1000, "log10_per_second": {"r²SCAN+rVV10": 11.8, "HSE06-D3(BJ)": 11.9, "rev-vdW-DF2": 11.7, "RPBE": null}, "spread_in_decades": 0.2}]}, {"of": "Backwards from the path's end over the saddle.", "rates": [{"celsius": 400, "log10_per_second": {"r²SCAN+rVV10": -1.9, "HSE06-D3(BJ)": -2.3, "rev-vdW-DF2": -1.2, "RPBE": 0.2}, "spread_in_decades": 1.1}, {"celsius": 600, "log10_per_second": {"r²SCAN+rVV10": 1.6, "HSE06-D3(BJ)": 1.3, "rev-vdW-DF2": 2.2, "RPBE": 3.2}, "spread_in_decades": 0.9}, {"celsius": 800, "log10_per_second": {"r²SCAN+rVV10": 3.8, "HSE06-D3(BJ)": 3.6, "rev-vdW-DF2": 4.3, "RPBE": 5.1}, "spread_in_decades": 0.7}, {"celsius": 1000, "log10_per_second": {"r²SCAN+rVV10": 5.3, "HSE06-D3(BJ)": 5.1, "rev-vdW-DF2": 5.7, "RPBE": 6.4}, "spread_in_decades": 0.6}]}]}, "notes": ["HSE06-D3(BJ)'s values are less sure, since the program warned of the surface before the step, the path's start, the saddle and the path's end (dispersion reference change)."], "states": {"about": "All of these are r²SCAN+rVV10's, unless a key names another method. An atom's number is its place in the cell, and a bonded neighbour is any atom within about 1.3 times the sum of the covalent radii, which at a saddle can be a mere contact. Energies count from the surface before the step, with any arriving gas far away. An imaginary wavenumber is from DFT's curvature along a direction that the optimiser's model gave, so its size is a lower limit. Stiff vibrations are the harmonic ones above 1300 cm⁻¹, of the atoms around the reacting bonds alone. Bader's charges are left out where their basins were doubtful, and on a slab with covalent bonds between like atoms, where their signs can mislead. Löwdin's are on another scale, and are too positive by the electrons that their orbitals miss, as their mean shows. A slab's gap and edges are those of the whole thin slab at its k-points, surface states and underside included, so they aren't the material's own. Those points omit Γ, so they can overstate even the slab's gap, and serve only to compare states. Where a molecule has no bound empty level, its LUMO is a state of its box. The dipole is the whole cell's, and is positive where its positive end is on top.", "in_order": [{"state": "the surface before the step", "is": "a minimum", "bonded_neighbours_Å": {"Si11": "C12 1.80, Si27 2.35, Si23 2.35", "C12": "Si11 1.80, Si24 1.87, Si28 1.87"}, "loewdin_charges_e": {"Si11": 0.49, "C12": -0.85, "mean of all atoms": 0.04}, "gap_eV": {"r²SCAN+rVV10": 0.55, "HSE06-D3(BJ)": 0.94}, "band_edges_from_the_vacuum_eV": {"r²SCAN+rVV10": {"highest_filled": -5.27, "lowest_empty": -4.72}, "HSE06-D3(BJ)": {"highest_filled": -5.44, "lowest_empty": -4.5}}, "dipole_e_Å": -0.26}, {"state": "the arriving gas", "is": "a molecule of Si₂H₆", "lengths_Å": {"Si146–H147": 1.48}, "stiff_vibrations_per_cm": [2209, 2214, 2215, 2216, 2224, 2225], "bonded_neighbours_Å": {"Si146": "H149 1.48, H148 1.48, H147 1.48, Si145 2.34", "H147": "Si146 1.48"}, "loewdin_charges_e": {"Si146": 0.4, "H147": -0.07, "mean of all atoms": 0.05}, "homo_lumo_gap_eV": {"r²SCAN+rVV10": 7.19, "HSE06-D3(BJ)": 7.45}}, {"state": "the path's start", "is": "a minimum", "energy_eV": -0.45, "lengths_Å": {"Si146–C12": 3.28, "H147–Si11": 1.86, "Si146–H147": 1.55}, "stiff_vibrations_per_cm": [1812, 2195, 2197, 2207, 2222, 2234], "bonded_neighbours_Å": {"Si11": "C12 1.83, H147 1.86, Si27 2.37, Si23 2.38", "C12": "Si11 1.83, Si24 1.86, Si28 1.86", "Si146": "H148 1.48, H149 1.49, H147 1.55, Si145 2.34", "H147": "Si146 1.55, Si11 1.86"}, "loewdin_charges_e": {"Si11": 0.54, "C12": -0.93, "Si146": 0.49, "H147": -0.08, "mean of all atoms": 0.04}, "gap_eV": {"r²SCAN+rVV10": 0.56, "HSE06-D3(BJ)": 0.94}, "dipole_e_Å": 0.04}, {"state": "the saddle", "is": "a saddle", "energy_eV": -0.37, "lengths_Å": {"Si146–C12": 2.69, "H147–Si11": 1.68, "Si146–H147": 1.62}, "angles_deg": {"H147–Si146–C12": 72, "Si146–H147–Si11": 113}, "imaginary_wavenumber_per_cm": 129, "stiff_vibrations_per_cm": [1362, 1555, 2123, 2194, 2195, 2204, 2219], "bonded_neighbours_Å": {"Si11": "H147 1.68, C12 1.87, Si27 2.38, Si23 2.38, Si146 2.75", "C12": "Si24 1.87, Si11 1.87, Si28 1.87", "Si146": "H148 1.48, H149 1.50, H147 1.62, Si145 2.33, Si11 2.75", "H147": "Si146 1.62, Si11 1.68"}, "loewdin_charges_e": {"Si11": 0.54, "C12": -0.94, "Si146": 0.54, "H147": -0.06, "mean of all atoms": 0.04}, "gap_eV": {"r²SCAN+rVV10": 0.59, "HSE06-D3(BJ)": 0.96}, "dipole_e_Å": -0.05}, {"state": "the path's end", "is": "a minimum", "energy_eV": -2.43, "lengths_Å": {"Si146–C12": 1.89, "H147–Si11": 1.49, "Si146–H147": 2.84}, "stiff_vibrations_per_cm": [2079, 2158, 2175, 2185, 2195, 2213], "bonded_neighbours_Å": {"Si11": "H147 1.49, C12 2.01, Si23 2.38, Si27 2.38", "C12": "Si146 1.89, Si24 1.95, Si28 1.95, Si11 2.01", "Si146": "H148 1.49, H149 1.49, C12 1.89, Si145 2.35", "H147": "Si11 1.49"}, "loewdin_charges_e": {"Si11": 0.41, "C12": -0.86, "Si146": 0.54, "H147": -0.06, "mean of all atoms": 0.04}, "gap_eV": {"r²SCAN+rVV10": 0.63, "HSE06-D3(BJ)": 1.01}, "dipole_e_Å": -0.2}]}, "structures": {"about": "Positions in Å of the reacting groups and the atoms that hold them, with the vacuum along +z. The slab is periodic in its plane, so two bonded atoms may be printed a cell apart. The minima and saddles are r²SCAN+rVV10's.", "the path's start": "Si11 8.88 7.70 14.50; C12 10.71 7.70 14.40; Si23 7.87 5.67 13.81; Si24 11.36 6.07 13.79; Si27 7.87 9.72 13.77; Si28 11.35 9.32 13.75; Si145 11.44 8.58 17.62; Si146 9.45 7.36 17.42; H147 8.56 7.97 16.31; H148 9.68 5.95 17.02; H149 8.55 7.39 18.60; H150 12.58 7.80 17.09; H151 11.33 9.89 16.92; H152 11.65 8.84 19.07", "the saddle": "Si11 8.87 7.70 14.55; C12 10.73 7.69 14.45; Si23 7.87 5.67 13.80; Si24 11.37 6.07 13.77; Si27 7.86 9.71 13.77; Si28 11.35 9.31 13.75; Si145 11.82 8.86 17.41; Si146 10.03 7.41 17.03; H147 8.71 7.90 16.22; H148 10.35 6.00 16.71; H149 9.18 7.34 18.27; H150 12.99 8.45 16.59; H151 11.44 10.26 17.07; H152 12.16 8.82 18.85", "the path's end": "Si11 8.76 7.68 14.81; C12 10.76 7.69 14.64; Si23 7.86 5.73 13.78; Si24 11.32 6.05 13.75; Si27 7.86 9.63 13.79; Si28 11.32 9.33 13.75; Si145 13.60 8.17 16.90; Si146 11.34 7.71 16.44; H147 8.50 7.66 16.28; H148 10.97 6.42 17.09; H149 10.65 8.82 17.16; H150 14.59 7.24 16.27; H151 13.93 9.55 16.46; H152 13.77 8.08 18.37"}, "notes_on_the_results": {"doubts": ["The program warned of the lowest product in HSE06-D3(BJ) (dispersion reference change)."]}, "run_times": ["relaxations with the learned potential PET-MAD and D3(BJ) (144 atoms): 65 s on 8 vCPUs (AMD EPYC).", "r²SCAN+rVV10 relaxation in our DFT code, with the learned potential PET-MAD choosing the steps, 13 runs (144 to 152 atoms): 91 to 565 s each on 16 vCPUs (AMD EPYC, Intel Xeon).", "r²SCAN+rVV10 single point in our DFT code, with a search for lower electronic states, 16 runs (144 to 152 atoms): 173 to 283 s each on 16 vCPUs (AMD EPYC, Intel Xeon).", "search for the step's paths with the learned potential PET-MAD and D3(BJ), 3 runs (152 to 166 atoms): 1,717 to 2,768 s each on 16 vCPUs (AMD EPYC, Intel Xeon).", "r²SCAN+rVV10 relaxation of a molecule in our DFT code, with the learned potential PET-MAD choosing the steps (8 atoms): 16 s on 8 vCPUs (AMD EPYC).", "r²SCAN+rVV10 single point of a molecule in our DFT code, with a search for lower electronic states (8 atoms): 25 s on 8 vCPUs (AMD EPYC).", "r²SCAN+rVV10 search for saddles and their ends in our DFT code, with the learned potential PET-MAD choosing the steps (152 atoms): 1,360 s on 16 vCPUs (AMD EPYC).", "search for the lowest product with the learned potential PET-MAD and D3(BJ) (152 atoms): 494 s on 16 vCPUs (AMD EPYC).", "rev-vdW-DF2 single point in our DFT code, with a search for lower electronic states, 2 runs (144 to 152 atoms): 95 to 164 s each on 16 vCPUs (AMD EPYC, AMD EPYC 9755).", "RPBE single point in our DFT code, with a search for lower electronic states, 2 runs (144 to 152 atoms): 94 to 249 s each on 16 vCPUs (AMD EPYC, AMD EPYC 9755).", "HSE06-D3(BJ) single point in our DFT code, with a search for lower electronic states (152 atoms): 23 s on one H100.", "rev-vdW-DF2 single point of a molecule in our DFT code, with a search for lower electronic states (8 atoms): 11 s on 8 vCPUs (AMD EPYC).", "RPBE single point of a molecule in our DFT code, with a search for lower electronic states (8 atoms): 6 s on 8 vCPUs (AMD EPYC).", "HSE06-D3(BJ) single point of a molecule in our DFT code, with a search for lower electronic states (8 atoms): 13 s on 8 vCPUs (AMD EPYC).", "HSE06-D3(BJ) single point in our DFT code, with a search for lower electronic states (144 atoms): 23 s on one H200.", "rev-vdW-DF2 single points on 3 structures in our DFT code, with a search for lower electronic states (152 atoms): 779 s on 16 vCPUs (Intel Xeon).", "RPBE single points on 3 structures in our DFT code, with a search for lower electronic states (152 atoms): 239 s on 16 vCPUs (AMD EPYC).", "HSE06-D3(BJ) single points on 3 structures in our DFT code, with a search for lower electronic states (152 atoms): 57 s on one H200.", "r²SCAN+rVV10 force constants by finite differences in our DFT code, 4 runs (144 to 152 atoms): 819 to 1,820 s each on 16 vCPUs (AMD EPYC, Intel Xeon).", "r²SCAN+rVV10 force constants by finite differences in our DFT code (8 atoms): 80 s on 8 vCPUs (AMD EPYC)."]}